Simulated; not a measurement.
{"title": "A matched pair for the selective deposition of Ru: RuO₄, with Hthd as the inhibitor, on Ru(0001) and on SiO₂", "precursor": "RuO₄ [ruthenium tetroxide]", "inhibitor": "Hthd [2,2,6,6-tetramethyl-3,5-heptanedione (enol)]", "co-reactant": "H₂ [hydrogen]", "series": ["Selective deposition: RuO₄ [ruthenium tetroxide], after each inhibitor, on two surfaces. The first is bare Ru(0001), and the second is amorphous SiO₂ with 4.1 OH per nm²"], "method": "Plane-wave PAW DFT, on periodic slabs. Learned potentials quenched any glass and proposed the poses and paths, and r²SCAN+rVV10 refined the lowest, so it gives the structures, bond lengths and charges. The other functionals' energies are single points on those structures, with hybrids only where the slab has a gap. A lower pose or path may exist, and only a few sorts of first reaction were searched. On a layer those were up to three sorts at what is left of the surface, and one attack on the inhibitor.", "known_errors": "Such calculations failed our test of whether they predict a measured selectivity. A kinetic rule, which we fixed beforehand, turned their energies into a call of growth on one surface, on the other, or with no selectivity. It was right for 22 of 50 published cases (44%), where always saying “no selectivity” is right for 25. Of the 25 selective cases it got 6 and had 3 backwards, and it called 9 of the other 25 selective. Where all the functionals agreed it was right for 19 of 38. On 24 further cases it got 11, as does that same guess. This tests the slabs, the energies and that rule together, and says nothing of any one energy's accuracy. The simpler comparisons of rates that are given here weren't tested themselves, and neither they nor the methods' agreement should be read as a forecast of whether or where a film grows. Each surface is one small, ideal patch, which is taken to stay as it is. A rate is that of the most reactive site that was found, however scarce, so a face with few such sites can seem as reactive as one with many. Steps, grain boundaries, dirt, later reactions, the precursor's decomposition in the gas and the growth of nuclei are left out, so a ratio of first steps' rates isn't a film's selectivity. This method's transition states missed our check against measurements: r²SCAN+rVV10 put 18 of 19, mostly of small molecules on silicon and metals, lower against the gas than experiments do, and was off by 0.38 eV on average (76% of their mean size, or 3.7 decades in a rate at 250 °C), and rev-vdW-DF2 by 0.30 eV (59%). A second check judged r²SCAN+rVV10's mean errors by pass marks that we fixed beforehand. Its measurements are mostly of small molecules, and its desorptions mostly of weakly bound ones, near 200 K. The 55 free-energy barriers to desorption from metals were 22% off, mostly too high, which passes, but is no better than guessing one value for all (rev-vdW-DF2 was 30% off, mostly too low, and misses). Without Au and Ag r²SCAN+rVV10's error is 32%, which would miss. The 31 on bare oxides and graphite were 18% off, which passes (rev-vdW-DF2 was 29% off, and misses). The 20 prefactors of desorption were 1.5 decades off, mostly too high, which only just passes, but is no better than guessing one value for all. The 16 free-energy barriers to a first reaction on metals were 26% off, mostly too low, which misses (rev-vdW-DF2 was 26% off, mostly too low, and misses). The 14 free-energy barriers to a layer's decomposition on metals were 51% off, mostly too high, which misses, and is no better than guessing one value for all (rev-vdW-DF2 was 50% off, and misses). The worst was four times too high, in a perfect layer that left its fragments no free site, and 3 more layers gave no value. The 10 chances that a precursor reacts at a collision were 4.2 decades off, too high in 8, which misses, and is no better than guessing one value for all (rev-vdW-DF2 was 4.0 decades off, too high in 8, and misses). About half of those references are our estimates from the dose that saturates a face, whereas the calculation is for its best site. The 12 chances that H₂ or CH₄ reacts at a collision with a metal were 1.6 decades off, too high in 12, which passes (rev-vdW-DF2 was 1.0 decades off, too high in 10, and passes). The 43 full layers' densities were 27% off, which misses. On metals the outcome was right for 42 of 43 molecules that react on heating, and 18 of 27 that leave whole, which misses. Another 5 of its slowest cases hadn't ended. No rate was checked for a precursor of Mo, Ru or Hf, on a native oxide, or for any precursor on a layer. The SiO₂ slab isn't in its lowest form. The values here count from the slab as it was prepared, unless they say otherwise.", "definitions": "Energies are electronic ones, in eV, with no zero-point term. A binding energy, a top and a reaction energy count from the surface and the molecule apart, and are negative where they lie lower. A reaction's top is its highest saddle, or what stands in for one, and its products may lie higher still. Its barrier is that top above the whole molecule's bound state, as it's given. No barrier was searched between that state and the gas or a path's start, so the desorption barrier is taken as the binding's size. A reaction's values are those of the site where its path was followed, and its product may lie lower at another. A table of the fastest reaction's rates takes each method's own fastest at each temperature. But on a layer each reaction's way in from the gas was followed too, and gives the top where it's the harder step. A layer's loss counts from the intact layer, with any co-reactant apart. It's that of one of the better-held molecules, so a weaker one may go sooner, and the last ones later. A method that has no value for it is given r²SCAN+rVV10's in the fates. Those and the uptakes are a freshly dosed layer's, before any co-reactant. A star marks what is bound to the surface, and ·H a molecule or ligand that has taken up a hydrogen.", "rates": {"about": "Rates are by transition-state theory, from each named method's energies on r²SCAN+rVV10's structures, with a value for each temperature. The spread is the range of the methods' logarithms. rev-vdW-DF2 and optB88-vdW are close kin, so their agreement shows little. Gases are ideal, with their translation, rigid rotation, symmetry number and spin. Calculated vibrations are r²SCAN+rVV10's harmonic ones, of the whole molecule and of the surface's light atoms that it engages. A small imaginary one counts as real, and any under 50 cm⁻¹ is raised to that. Vibrations from the clean face are r²SCAN+rVV10's harmonic ones for the same sort of state without the inhibitor, so they leave out any entropy that crowding takes. Estimated vibrations come from a rule of ours, which turns a gas's rigid motions into soft vibrations and is fitted to calculated ones, so their prefactors are only typical ones. On 919 calculated states, most of them outside that fit, it misses the free energy's thermal part by 12% on average (about 13-fold in a rate at 280 °C), and by far more with bulky ligands, so it's shifted to match a like calculated state where there is one. Every site is taken to cover 0.2 nm², to match the calculated one, to ignore its neighbours and to trap each molecule that strikes it while it's empty. Desorption follows from that by detailed balance. “At once” marks a constant over kT/h, about 10¹³ s⁻¹, where this theory fails and no spread is given. A reaction's rate is how fast an unreacted site is converted for good, if that were its only reaction. A product can fall back until its by-product leaves, or until a further step uses it up, which is assumed to take a second. Only the time that a site spends unreacted is counted, so a rate can exceed that step's. A reaction with no barrier, whose product lies below the bound molecule, is taken straight from the gas, with no wait as that molecule, so its rate is an upper limit. A layer's group that leaves as a molecule counts as lost only once it's in the gas. An H atom that splits off an arriving molecule on a metal is assumed not to return. The rate includes the wait for a molecule, so it can't exceed the collisions, and methods that all reach that limit may still differ on the barrier. Tunnelling, other conformers and a weakly bound molecule's free gliding are left out, so the spread isn't the whole error. These are single steps on an ideal face, and not rates of growth.", "celsius": [150, 250, 350], "pressures_Pa": {"precursor": 10, "inhibitor": 100, "co-reactant": 100}}, "surfaces": {"Ru(0001)": {"is": "bare Ru(0001)", "work_function_eV": {"r²SCAN+rVV10": 5.15}}, "SiO₂": {"is": "amorphous SiO₂ with 4.1 OH per nm²", "note": "This is one patch of 1.5 nm² of one glass, whose sites differ from each other and from other patches'. It has strained small rings, and hollows about 5 Å deep.", "slab's_band_edges_from_the_vacuum_eV": {"r²SCAN+rVV10": {"highest_filled": -8.15, "lowest_empty": -1.93}, "HSE06-D3(BJ)": {"highest_filled": -9.09, "lowest_empty": -1.75}}}}, "precursor_on_the_clean_surfaces": {"Ru(0001)": {"cell": "1.01 nm², 64 atoms before the gas, 3×3 k-points and 540 eV", "doubts": ["Some of these results are doubtful; see the notes after them."], "whole_molecule": {"held_by": "9 bonds between its O and the face's Ru and 1 bond between its Ru and the face's Ru", "shortest_distances_Å": {"its O to the face's Ru": 2.13, "its Ru to the face's Ru": 2.78}, "its_most_stretched_bond": "Ru–O, by 17%", "bader_charge_of_the_bound_molecule_e": -1.9, "binding_energy_eV": {"r²SCAN+rVV10": -4.76, "rev-vdW-DF2": -4.09, "optB88-vdW": -4.15, "spread": "0.67 eV (14%)"}, "vibrations": "calculated", "desorption": {"log10_prefactor_per_second_at_250_C": 16.8, "log10_rate_constant_per_second": {"r²SCAN+rVV10": [-39.2, -28.5, -21.2], "rev-vdW-DF2": [-31.1, -21.9, -15.7], "optB88-vdW": [-31.9, -22.5, -16.2], "spread": [8.1, 6.6, 5.5]}}}, "fastest_reaction_by_r²SCAN+rVV10_at_250_C": {"equation": "RuO₄ → RuO₃* + O*", "doubts": ["Some of these results are doubtful; see the notes after them."], "sort": "scission of its Ru–O bond", "lengths_at_its_top_Å": {"Ru–O, parting": 2.31}, "bader_charge_of_the_gas's_atoms_at_its_end_e": -2.4, "barrier_eV": "Its top lies below the bound state that is given.", "top_eV": {"r²SCAN+rVV10": -5.26, "rev-vdW-DF2": -4.54, "optB88-vdW": -4.56, "spread": "0.72 eV (14%)"}, "reaction_energy_eV": {"r²SCAN+rVV10": -5.64, "rev-vdW-DF2": -4.83, "optB88-vdW": -4.86, "spread": "0.81 eV (14%)"}, "vibrations": "calculated", "notes_on_the_results": {"doubts": ["One of its bonds parts where no saddle was located, so its saddle is that of another stage.", "Its reaction energy is that of a lower form of the product, to which no way was calculated."]}}, "log10_rate_of_the_fastest_reaction_per_site_per_second": {"r²SCAN+rVV10": [4.3, 4.3, 4.2], "rev-vdW-DF2": [4.3, 4.3, 4.2], "optB88-vdW": [4.3, 4.3, 4.2], "spread": [0.0, 0.0, 0.0]}, "notes_on_the_results": {"doubts": ["The search for poses also met a reacted state (RuO₄ → RuO₂* + O* + O*) at about -6.7 eV in r²SCAN+rVV10, below the bound molecule and every product on the surface that is given. No path to it is given, so the molecule may be held more firmly than these values and rates suggest.", "One of its paths starts from a minimum at about -5.3 eV in r²SCAN+rVV10, which lies below the bound molecule but wasn't counted as whole. A molecule that settles there is held more firmly, and may face higher barriers, than is given."]}}, "SiO₂": {"cell": "1.45 nm², 101 atoms before the gas, 1×1 k-points and 540 eV", "whole_molecule": {"held_by": "no bond or hydrogen bond, going by distances", "shortest_distances_Å": {"its Ru to the face's O": 3.24}, "bader_charge_of_the_bound_molecule_e": -0.02, "binding_energy_eV": {"r²SCAN+rVV10": -0.64, "rev-vdW-DF2": -0.49, "optB88-vdW": -0.7, "HSE06-D3(BJ)": -0.7, "ωB97M-V": -0.62, "spread": "0.21 eV (33%)"}, "vibrations": "calculated", "desorption": {"log10_prefactor_per_second_at_250_C": 15.2, "log10_rate_constant_per_second": {"r²SCAN+rVV10": [8.9, 10.1, 10.9], "rev-vdW-DF2": [10.6, 11.5, 12.1], "optB88-vdW": [8.2, 9.5, 10.4], "HSE06-D3(BJ)": [8.2, 9.6, 10.5], "ωB97M-V": [9.1, 10.3, 11.1], "spread": [2.4, 2.0, 1.7]}}}, "fastest_reaction_by_r²SCAN+rVV10_at_250_C": {"equation": "O–H* + RuO₄ → O–RuO₃(OH)*", "doubts": ["Some of these results are doubtful; see the notes after them."], "sort": "addition of the face's O–H to its oxo ligand", "lengths_at_its_top_Å": {"O–H, parting": 1.39, "H–O, forming": 1.07, "Ru–O, forming": 2.22}, "bader_charge_of_the_gas's_atoms_at_its_end_e": -0.1, "barrier_eV": {"r²SCAN+rVV10": 1.28, "rev-vdW-DF2": 1.2, "optB88-vdW": 1.24, "HSE06-D3(BJ)": 1.5, "ωB97M-V": 1.59, "spread": "0.39 eV (30%)"}, "top_eV": {"r²SCAN+rVV10": 0.64, "rev-vdW-DF2": 0.71, "optB88-vdW": 0.53, "HSE06-D3(BJ)": 0.81, "ωB97M-V": 0.97, "spread": "0.44 eV (69%)"}, "reaction_energy_eV": {"r²SCAN+rVV10": 0.51, "rev-vdW-DF2": 0.62, "optB88-vdW": 0.41, "HSE06-D3(BJ)": 0.64, "ωB97M-V": 0.67, "spread": "0.26 eV (51%)"}, "vibrations": "calculated", "log10_prefactor_per_second_at_250_C": 11.0, "notes_on_the_results": {"doubts": ["By r²SCAN+rVV10 at 250 °C its product mostly falls back, so its rate rests on the assumed further step, and would be higher if that is quicker."]}}, "log10_rate_of_the_fastest_reaction_per_site_per_second": {"r²SCAN+rVV10": [-19.1, -17.8, -16.9], "rev-vdW-DF2": [-20.4, -18.8, -17.7], "optB88-vdW": [-17.9, -16.8, -16.0], "HSE06-D3(BJ)": [-20.7, -19.1, -17.9], "ωB97M-V": [-21.1, -19.4, -18.2], "spread": [3.2, 2.6, 2.2]}}}, "inhibitor_on_the_clean_surfaces": {"Ru(0001)": {"cell": "1.57 nm², 100 atoms before the gas, 3×3 k-points and 540 eV", "whole_molecule": {"held_by": "3 bonds between its C and the face's Ru and 2 bonds between its O and the face's Ru", "shortest_distances_Å": {"its C to the face's Ru": 2.15, "its O to the face's Ru": 2.03}, "its_most_stretched_bond": "C–O, by 11%", "bader_charge_of_the_bound_molecule_e": -0.77, "binding_energy_eV": {"r²SCAN+rVV10": -2.46, "rev-vdW-DF2": -1.9, "optB88-vdW": -1.85, "spread": "0.61 eV (25%)"}, "vibrations": "calculated", "desorption": {"log10_prefactor_per_second_at_250_C": 20.3, "log10_rate_constant_per_second": {"r²SCAN+rVV10": [-10.0, -4.2, -0.3], "rev-vdW-DF2": [-3.3, 1.2, 4.3], "optB88-vdW": [-2.8, 1.7, 4.7], "spread": [7.2, 5.9, 5.0]}}}, "fastest_reaction_by_r²SCAN+rVV10_at_250_C": {"equation": "Hthd → C₁₁H₁₉O₂* + H*, by C–H scission", "doubts": ["Some of these results are doubtful; see the notes after them."], "sort": "scission of one of its C–H bonds", "lengths_at_its_top_Å": {"C–H, parting": 1.57}, "bader_charge_of_the_gas's_atoms_at_its_end_e": -1.23, "barrier_eV": {"r²SCAN+rVV10": 0.51, "rev-vdW-DF2": 0.46, "optB88-vdW": 0.55, "spread": "0.09 eV (18%)"}, "top_eV": {"r²SCAN+rVV10": -1.95, "rev-vdW-DF2": -1.43, "optB88-vdW": -1.3, "spread": "0.65 eV (33%)"}, "reaction_energy_eV": {"r²SCAN+rVV10": -2.59, "rev-vdW-DF2": -2.04, "optB88-vdW": -1.93, "spread": "0.66 eV (25%)"}, "vibrations": "calculated", "log10_prefactor_per_second_at_250_C": 13.1, "notes_on_the_results": {"doubts": ["By r²SCAN+rVV10 at 250 °C its H could return within a second, so its rate holds only if that H is carried off.", "Its reaction energy is that of a lower form of the product, to which no way was calculated."]}}, "log10_rate_of_the_fastest_reaction_per_site_per_second": {"r²SCAN+rVV10": [5.3, 5.2, 5.2], "rev-vdW-DF2": [5.3, 5.2, 5.2], "optB88-vdW": [5.3, 5.2, 5.2], "spread": [0.0, 0.0, 0.0]}, "other_reactions": [{"equation": "Hthd → thd* + H*, by O–H scission", "doubts": ["Some of these results are doubtful; see the notes after them."], "r²SCAN+rVV10": {"top_eV": -1.69, "reaction_energy_eV": -3.04}, "notes_on_the_results": {"doubts": ["Its reaction energy is that of a lower form of the product, to which no way was calculated."]}}]}, "SiO₂": {"cell": "1.45 nm², 101 atoms before the gas, 1×1 k-points and 540 eV", "whole_molecule": {"held_by": "1 hydrogen bond between its O and the face's H", "shortest_distances_Å": {"its O to the face's H": 1.71}, "bader_charge_of_the_bound_molecule_e": 0.04, "binding_energy_eV": {"r²SCAN+rVV10": -1.26, "rev-vdW-DF2": -1.15, "optB88-vdW": -1.53, "HSE06-D3(BJ)": -1.34, "ωB97M-V": -1.33, "spread": "0.38 eV (30%)"}, "vibrations": "calculated", "desorption": {"log10_prefactor_per_second_at_250_C": 18.5, "log10_rate_constant_per_second": {"r²SCAN+rVV10": [4.9, 7.5, 9.3], "rev-vdW-DF2": [6.2, 8.6, 10.2], "optB88-vdW": [1.7, 5.0, 7.1], "HSE06-D3(BJ)": [3.9, 6.7, 8.6], "ωB97M-V": [4.2, 6.9, 8.8], "spread": [4.5, 3.6, 3.1]}}}, "fastest_reaction_by_r²SCAN+rVV10_at_250_C": {"equation": "OH* + Hthd → thd* + H₂O", "sort": "condensation of its O–H with the face's O–H group", "lengths_at_its_top_Å": {"O–H, parting": 1.55, "Si–O, parting": 2.01, "H–O, forming": 1.0, "Si–O, forming": 1.68}, "barrier_eV": {"r²SCAN+rVV10": 1.2, "rev-vdW-DF2": 1.21, "optB88-vdW": 1.22, "HSE06-D3(BJ)": 1.32, "ωB97M-V": 1.28, "spread": "0.12 eV (10%)"}, "top_eV": {"r²SCAN+rVV10": -0.06, "rev-vdW-DF2": 0.06, "optB88-vdW": -0.31, "HSE06-D3(BJ)": -0.03, "ωB97M-V": -0.05, "spread": "0.37 eV"}, "reaction_energy_with_the_by_product_in_the_gas_eV": {"r²SCAN+rVV10": -0.17, "rev-vdW-DF2": -0.11, "optB88-vdW": -0.48, "HSE06-D3(BJ)": -0.32, "ωB97M-V": -0.36, "spread": "0.37 eV (218%)"}, "the_same_with_the_product_settled_to_a_lower_form_which_the_rates_do_not_use_eV": {"r²SCAN+rVV10": -0.32, "rev-vdW-DF2": -0.19, "optB88-vdW": -0.5, "HSE06-D3(BJ)": -0.35, "ωB97M-V": -0.47, "spread": "0.31 eV (97%)"}, "desorption_barrier_of_the_by_product_eV": {"r²SCAN+rVV10": 0.44, "rev-vdW-DF2": 0.34, "optB88-vdW": 0.41, "HSE06-D3(BJ)": 0.35, "ωB97M-V": 0.4, "spread": "0.10 eV (23%)"}, "vibrations": "calculated", "log10_prefactor_per_second_at_250_C": 12.0}, "log10_rate_of_the_fastest_reaction_per_site_per_second": {"r²SCAN+rVV10": [-2.2, -1.6, -1.6], "rev-vdW-DF2": [-3.1, -2.8, -2.5], "optB88-vdW": [-2.2, 0.3, 0.4], "HSE06-D3(BJ)": [-3.4, -2.0, -1.9], "ωB97M-V": [-2.9, -1.8, -1.7], "spread": [1.2, 3.1, 2.9]}, "other_reactions": [{"equation": "Hthd → thd* + H*, by O–H scission, opening one of the face's Si–O bonds", "doubts": ["Some of these results are doubtful; see the notes after them."], "r²SCAN+rVV10": {"top_eV": 0.12, "reaction_energy_eV": -0.61}, "notes_on_the_results": {"doubts": ["At 250 °C its product mostly falls back.", "Its reaction energy is that of a lower form of the product, to which no way was calculated."]}}]}}, "inhibitor_layers": {"Ru(0001)": {"form": "a layer of C₁₁H₁₉O₂ from Hthd, held by C–Ru and O–Ru bonds (Hthd → C₁₁H₁₉O₂* + ½ H₂)", "molecules_in_the_cell": 3, "molecules_per_nm2": 1.9, "height_Å": 5.8, "bonds_to_the_face": {"O–Ru": {"for_each_molecule": 2.0, "mean_Å": 2.11}, "C–Ru": {"for_each_molecule": 2.0, "mean_Å": 2.19}}, "share_of_the_face_hidden_from_above": 0.95, "widest_opening_from_above_Å": 2.0, "widest_opening_with_one_missing_Å": 4.9, "energy_of_adding_the_first_eV": {"r²SCAN+rVV10": -2.43, "rev-vdW-DF2": -1.93, "optB88-vdW": -1.91, "spread": "0.52 eV (21%)"}, "loss_by_H₂": {"equation": "C₁₁H₁₉O₂* + H₂ → Hthd + H*", "doubts": ["Some of these results are doubtful; see the notes after them."], "top_eV": {"r²SCAN+rVV10": -0.11, "rev-vdW-DF2": 0.04, "optB88-vdW": 0.29, "spread": "0.40 eV (364%)"}, "note": "In r²SCAN+rVV10 its top is crossed far faster than this, and the rate is set by the escape of what leaves.", "reaction_energy_with_the_by_product_adsorbed_eV": {"r²SCAN+rVV10": -0.93, "rev-vdW-DF2": -0.74, "optB88-vdW": -0.55, "spread": "0.38 eV (41%)"}, "reaction_energy_with_the_by_product_in_the_gas_eV": {"r²SCAN+rVV10": 0.88, "rev-vdW-DF2": 0.47, "optB88-vdW": 0.84, "spread": "0.41 eV (47%)"}, "the_same_with_the_product_settled_to_a_lower_form_which_the_rates_do_not_use_eV": {"r²SCAN+rVV10": 0.68, "rev-vdW-DF2": 0.28, "optB88-vdW": 0.65, "spread": "0.40 eV (59%)"}, "vibrations": "calculated", "notes_on_the_results": {"doubts": ["The layer is crowded, in that its weakest molecule gains 1.6 eV less than a lone one in r²SCAN+rVV10. Any one molecule's loss can relieve that, so a fast loss may only thin the layer."]}}}, "SiO₂": {"form": "a layer of C₁₁H₁₉O₂ from Hthd, held by O–Si bonds, in place of some of the face's OH (Hthd + OH* → C₁₁H₁₉O₂* + H₂O)", "doubts": ["Some of these results are doubtful; see the notes after them."], "molecules_in_the_cell": 2, "molecules_per_nm2": 1.4, "height_Å": 4.9, "bonds_to_the_face": {"O–Si": {"for_each_molecule": 1.5, "mean_Å": 1.77}}, "hydrogen_bonds": {"the face's O–H to its O": {"for_each_molecule": 0.5, "mean_Å": 1.92}}, "share_of_the_face_hidden_from_above": 0.73, "widest_opening_from_above_Å": 3.4, "widest_opening_with_one_missing_Å": 6.9, "face's_protons_left_in_the_cell": {"O–H": 4}, "energy_of_adding_the_first_eV": {"r²SCAN+rVV10": -0.32, "rev-vdW-DF2": -0.19, "optB88-vdW": -0.5, "HSE06-D3(BJ)": -0.35, "ωB97M-V": -0.46, "spread": "0.31 eV (97%)"}, "loss_by_heat": {"equation": "C₁₁H₁₉O₂* + H* → Hthd", "doubts": ["Some of these results are doubtful; see the notes after them."], "top_eV": {"r²SCAN+rVV10": 2.49, "rev-vdW-DF2": 2.2, "optB88-vdW": 2.26, "HSE06-D3(BJ)": 2.56, "ωB97M-V": 2.46, "spread": "0.36 eV (14%)"}, "note": "In r²SCAN+rVV10 its top is crossed far faster than this, and the rate is set by the escape of what leaves.", "reaction_energy_with_the_by_product_adsorbed_eV": {"r²SCAN+rVV10": 2.35, "rev-vdW-DF2": 2.04, "optB88-vdW": 2.09, "HSE06-D3(BJ)": 2.39, "ωB97M-V": 2.34, "spread": "0.35 eV (15%)"}, "reaction_energy_with_the_by_product_in_the_gas_eV": {"r²SCAN+rVV10": 3.46, "rev-vdW-DF2": 3.07, "optB88-vdW": 3.61, "HSE06-D3(BJ)": 3.58, "ωB97M-V": 3.58, "spread": "0.54 eV (16%)"}, "vibrations": "calculated", "log10_rate_per_molecule_per_second": {"r²SCAN+rVV10": [-21.0, -13.5, -8.4], "rev-vdW-DF2": [-16.4, -9.7, -5.3], "optB88-vdW": [-22.9, -14.9, -9.6], "HSE06-D3(BJ)": [-22.5, -14.6, -9.4], "ωB97M-V": [-22.5, -14.6, -9.4], "spread": [6.5, 5.2, 4.3]}, "notes_on_the_results": {"doubts": ["The layer is crowded, in that its weakest molecule gains up to 0.5 eV less than a lone one in r²SCAN+rVV10. Any one molecule's loss can relieve that, so a fast loss may only thin the layer."]}}, "loss_by_H₂": {"equation": "C₁₁H₁₉O₂* + H₂ → Hthd + H*", "doubts": ["Some of these results are doubtful; see the notes after them."], "top_eV": {"r²SCAN+rVV10": 1.88, "rev-vdW-DF2": 1.82, "optB88-vdW": 1.87, "HSE06-D3(BJ)": 1.86, "ωB97M-V": 2.05, "spread": "0.23 eV (12%)"}, "reaction_energy_with_the_by_product_in_the_gas_eV": {"r²SCAN+rVV10": 1.49, "rev-vdW-DF2": 1.33, "optB88-vdW": 1.79, "HSE06-D3(BJ)": 1.47, "ωB97M-V": 1.62, "spread": "0.46 eV (31%)"}, "vibrations": "calculated", "notes_on_the_results": {"doubts": ["The layer is crowded, in that its weakest molecule gains up to 0.5 eV less than a lone one in r²SCAN+rVV10. Any one molecule's loss can relieve that, so a fast loss may only thin the layer."]}}, "notes_on_the_results": {"doubts": ["At 200 °C, with the inhibitor at 100 Pa and what it gives off at 0.1 Pa, this layer's free energy is up to 0.2 eV a cell above that of a layer of 1 molecule, by r²SCAN+rVV10 and a lone molecule's thermal terms. So it would fill only with more of the inhibitor, or less of that gas."]}}}, "precursor_on_a_full_layer": {"Ru(0001)": {"cell": "1.57 nm², with 196 atoms in the slab and its layer, 2×2 k-points and a cutoff of 540 eV", "doubts": ["Some of these results are doubtful; see the notes after them."], "not_searched": ["No further reaction was searched, since in the learned potential the precursor reacts freely with the face itself."], "whole_molecule": {"held_by": "the charge that it has traded with the surface, with no bond or hydrogen bond, going by distances", "shortest_distances_Å": {"its O to an inhibitor's H": 2.41}, "height_of_its_Ru_above_the_undisturbed_layer's_highest_heavy_atom_Å": 1.4, "bader_charge_of_the_bound_molecule_e": -0.55, "binding_energy_eV": {"r²SCAN+rVV10": -1.06, "rev-vdW-DF2": -0.87, "optB88-vdW": -1.12, "spread": "0.25 eV (24%)"}, "vibrations": "estimated", "desorption": {"log10_prefactor_per_second_at_250_C": 15.4, "log10_rate_constant_per_second": {"r²SCAN+rVV10": [4.1, 6.3, 7.7], "rev-vdW-DF2": [6.3, 8.1, 9.2], "optB88-vdW": [3.4, 5.7, 7.3], "spread": [2.9, 2.4, 1.9]}}}, "fastest_reaction_by_r²SCAN+rVV10_at_250_C": {"doubts": ["Some of these results are doubtful; see the notes after them."], "sort": "scission of its Ru–O bond", "barrier_eV": {"r²SCAN+rVV10": 0.1, "rev-vdW-DF2": 0.29, "optB88-vdW": 0.24, "spread": "0.19 eV (190%)"}, "top_eV": {"r²SCAN+rVV10": -0.97, "rev-vdW-DF2": -0.59, "optB88-vdW": -0.88, "spread": "0.38 eV (39%)"}, "reaction_energy_eV": {"r²SCAN+rVV10": -5.92, "rev-vdW-DF2": -4.98, "optB88-vdW": -5.03, "spread": "0.94 eV (16%)"}, "vibrations": "from the clean face and estimated", "log10_prefactor_per_second_at_250_C": 12.1, "notes_on_the_results": {"doubts": ["A constrained structure stands in for its transition state, so its rate is rough.", "Its top is a structure with the whole precursor held where its way in between the inhibitors was hardest in the learned potential. That top, and so the barrier, are those of getting in between the inhibitors, and not of the change in bonds.", "The search moved inhibitors by up to 3.2 Å across the face, and the energies include that. No barrier to those moves was calculated, so the layer may block more than this shows.", "Other bonds changed too, or an inhibitor was pushed up, and the energies include that."]}}, "log10_rate_of_the_fastest_reaction_per_site_per_second": {"r²SCAN+rVV10": [4.3, 4.3, 4.2], "rev-vdW-DF2": [4.3, 4.2, 4.0], "optB88-vdW": [4.3, 4.3, 4.2], "spread": [0.0, 0.1, 0.2]}, "notes_on_the_results": {"doubts": ["The bound precursor is partly or wholly an ion, with no bond to the face or the layer. Such ions repel, so this binding holds only for about one to a cell, and doesn't show that they would fill the sites. No hybrid checked that transfer of charge, which semilocal functionals tend to overstate."]}}, "SiO₂": {"note": "These take the layer as given, though r²SCAN+rVV10 doesn't show it to stay at 150 °C.", "cell": "1.45 nm², with 161 atoms in the slab and its layer, 1×1 k-points and a cutoff of 540 eV", "whole_molecule": {"held_by": "no bond or hydrogen bond, going by distances", "shortest_distances_Å": {"its Ru to the face's O": 3.04}, "height_of_its_Ru_above_the_undisturbed_layer's_highest_heavy_atom_Å": -1.9, "bader_charge_of_the_bound_molecule_e": -0.09, "binding_energy_eV": {"r²SCAN+rVV10": -0.5, "rev-vdW-DF2": -0.34, "optB88-vdW": -0.54, "HSE06-D3(BJ)": -0.48, "spread": "0.20 eV (40%)"}, "vibrations": "estimated", "desorption": {"log10_prefactor_per_second_at_250_C": 15.4, "log10_rate_constant_per_second": {"r²SCAN+rVV10": [10.7, 11.6, 12.2], "rev-vdW-DF2": [12.7, "at once", "at once"], "optB88-vdW": [10.3, 11.3, 11.9], "HSE06-D3(BJ)": [11.0, 11.9, 12.4], "spread": [2.4, null, null]}}}, "fastest_reaction_by_r²SCAN+rVV10_at_250_C": {"equation": "[C₁₁H₁₉O₂]* + RuO₄ → [C₁₁H₁₉O₂]O₂RuO₂*, where the inhibitor's group is in square brackets", "sort": "an attack across one of the inhibitor's π bonds", "lengths_at_its_top_Å": {"C–O, forming": 2.06}, "barrier_eV": {"r²SCAN+rVV10": 0.62, "rev-vdW-DF2": 0.56, "optB88-vdW": 0.57, "HSE06-D3(BJ)": 0.6, "spread": "0.06 eV (10%)"}, "top_eV": {"r²SCAN+rVV10": 0.12, "rev-vdW-DF2": 0.22, "optB88-vdW": 0.03, "HSE06-D3(BJ)": 0.13, "spread": "0.19 eV (158%)"}, "reaction_energy_eV": {"r²SCAN+rVV10": -1.26, "rev-vdW-DF2": -0.87, "optB88-vdW": -1.02, "HSE06-D3(BJ)": -1.9, "spread": "1.03 eV (82%)"}, "vibrations": "calculated and estimated", "log10_prefactor_per_second_at_250_C": 11.7, "notes_on_the_results": {"doubts": ["The search met a form of the layer that lies 0.32 eV below the one that it was given, and its energies count from that."]}}, "log10_rate_of_the_fastest_reaction_per_site_per_second": {"r²SCAN+rVV10": [-1.9, -1.6, -2.6], "rev-vdW-DF2": [-3.3, -4.6, -5.8], "optB88-vdW": [-1.2, -3.1, -4.5], "HSE06-D3(BJ)": [-2.0, -1.6, -1.2], "spread": [2.1, 3.0, 4.6]}, "other_reactions": [{"equation": "O–H* + RuO₄ → O–RuO₃(OH)*", "r²SCAN+rVV10": {"top_eV": 0.98, "reaction_energy_eV": 0.57}, "notes_on_the_results": {"doubts": ["At 250 °C its product mostly falls back.", "The search met a form of the layer that lies 0.32 eV below the one that it was given, and its energies count from that."]}}], "notes_on_the_results": {"doubts": ["The search met a form of the layer that lies 0.32 eV below the one that it was given, and its energies count from that."]}}}, "precursor_on_a_layer_with_one_molecule_missing": {"Ru(0001)": {"cell": "1.57 nm², with 164 atoms in the slab and its layer, 2×2 k-points and a cutoff of 540 eV", "not_searched": ["No further reaction was searched, since in the learned potential the precursor reacts freely with the face itself.", "The products of scission of its Ru–O bond didn't keep their bonds as DFT relaxed them."], "whole_molecule": {"held_by": "bonding of its O to the face's Ru", "shortest_distances_Å": {"its O to the face's Ru": 1.93}, "height_of_its_Ru_above_the_undisturbed_layer's_highest_heavy_atom_Å": -2.1, "bader_charge_of_the_bound_molecule_e": -1.47, "binding_energy_eV": {"r²SCAN+rVV10": -4.92, "rev-vdW-DF2": -4.32, "optB88-vdW": -4.53, "spread": "0.60 eV (12%)"}, "vibrations": "estimated", "desorption": {"log10_prefactor_per_second_at_250_C": 17.7, "log10_rate_constant_per_second": {"r²SCAN+rVV10": [-40.7, -29.5, -21.9], "rev-vdW-DF2": [-33.6, -23.7, -17.1], "optB88-vdW": [-36.1, -25.8, -18.8], "spread": [7.1, 5.8, 4.8]}}}, "fastest_reaction_by_r²SCAN+rVV10_at_250_C": {"equation": "RuO₄ → its products* (Ru–O parted)", "doubts": ["Some of these results are doubtful; see the notes after them."], "sort": "the reaction of a pose as DFT relaxed it", "reaction_energy_eV": {"r²SCAN+rVV10": -6.54, "rev-vdW-DF2": -5.75, "optB88-vdW": -5.7, "spread": "0.84 eV (13%)"}, "vibrations": "estimated", "notes_on_the_results": {"doubts": ["No barrier was found on the path to its product, so its rate is an upper limit.", "That nothing hinders its way from the gas is the learned potential's finding alone.", "The search moved inhibitors by up to 2.0 Å across the face, and the energies include that. No barrier to those moves was calculated, so the layer may block more than this shows."]}}, "log10_rate_of_the_fastest_reaction_per_site_per_second": {"r²SCAN+rVV10": [4.3, 4.3, 4.2], "rev-vdW-DF2": [4.3, 4.3, 4.2], "optB88-vdW": [4.3, 4.3, 4.2], "spread": [0.0, 0.0, 0.0]}}, "SiO₂": {"note": "These take the layer as given, though r²SCAN+rVV10 doesn't show it to stay at 150 °C.", "cell": "1.45 nm², with 131 atoms in the slab and its layer, 1×1 k-points and a cutoff of 540 eV", "whole_molecule": {"held_by": "hydrogen bonding of its O to the face's H", "shortest_distances_Å": {"its O to the face's H": 1.96}, "height_of_its_Ru_above_the_undisturbed_layer's_highest_heavy_atom_Å": -3.7, "bader_charge_of_the_bound_molecule_e": -0.03, "binding_energy_eV": {"r²SCAN+rVV10": -0.61, "rev-vdW-DF2": -0.39, "optB88-vdW": -0.65, "HSE06-D3(BJ)": -0.59, "spread": "0.26 eV (43%)"}, "vibrations": "estimated", "desorption": {"log10_prefactor_per_second_at_250_C": 15.4, "log10_rate_constant_per_second": {"r²SCAN+rVV10": [9.5, 10.6, 11.4], "rev-vdW-DF2": [12.1, 12.8, "at once"], "optB88-vdW": [9.0, 10.3, 11.1], "HSE06-D3(BJ)": [9.7, 10.8, 11.5], "spread": [3.1, 2.5, null]}}}, "fastest_reaction_by_r²SCAN+rVV10_at_250_C": {"equation": "[C₁₁H₁₉O₂]* + RuO₄ → [C₁₁H₁₉O₂]O₂RuO₂*, where the inhibitor's group is in square brackets", "doubts": ["Some of these results are doubtful; see the notes after them."], "sort": "an attack across one of the inhibitor's π bonds", "lengths_at_its_top_Å": {"C–O, forming": 2.01}, "barrier_eV": {"r²SCAN+rVV10": 0.43, "rev-vdW-DF2": 0.31, "optB88-vdW": 0.43, "HSE06-D3(BJ)": 0.4, "spread": "0.12 eV (28%)"}, "top_eV": {"r²SCAN+rVV10": -0.18, "rev-vdW-DF2": -0.08, "optB88-vdW": -0.21, "HSE06-D3(BJ)": -0.19, "spread": "0.13 eV (72%)"}, "reaction_energy_eV": {"r²SCAN+rVV10": -1.49, "rev-vdW-DF2": -1.15, "optB88-vdW": -1.25, "HSE06-D3(BJ)": -2.18, "spread": "1.03 eV (69%)"}, "vibrations": "calculated and estimated", "log10_prefactor_per_second_at_250_C": 11.8, "notes_on_the_results": {"doubts": ["Its saddle wasn't followed down to the reactants and the products.", "Other bonds changed too, or an inhibitor was pushed up, and the energies include that."]}}, "log10_rate_of_the_fastest_reaction_per_site_per_second": {"r²SCAN+rVV10": [1.9, 1.2, -0.7], "rev-vdW-DF2": [0.3, -1.9, -3.5], "optB88-vdW": [1.6, -0.9, -2.7], "HSE06-D3(BJ)": [2.0, 1.7, 1.5], "spread": [1.7, 3.6, 5.0]}, "other_reactions": [{"equation": "O–H* + RuO₄ → O–RuO₃(OH)*", "r²SCAN+rVV10": {"top_eV": 0.66, "reaction_energy_eV": 0.48}, "notes_on_the_results": {"doubts": ["At 250 °C its product mostly falls back."]}}]}}, "comparison": {"about": "These are calculated steps on ideal slabs, and no forecast of whether or where a film grows, even where the methods agree. A rule that we built on such steps called 22 of 50 published cases of selective deposition rightly (44%), where always saying “no selectivity” gets 25. What follows comes from the same states as the rates above. The precursor's uptake is how often an empty site gains it for at least a second. Where the bound molecule stays that long, every collision is assumed to count, less any that a calculated saddle before that state turns back. Otherwise it's the collisions times the chance of its likeliest reaction that leaves its central atom there. It has a range where a product can fall back or carry that atom off, or where the whole molecule, if it ignored its neighbours, would fill most sites but leaves within a second, as the further step that uses that state up takes a second or no time. Where r²SCAN+rVV10 has a by-product leave within that second, its calculated exit is the further step, and gives no range. By our own criterion the inhibitor stays where a lone molecule takes the layer's form within 100 s at 100 Pa, and then can't return to the gas within a second. A form that loses an H to a metal, or an acidic one to a bare metallic nitride's N or a metal's adsorbed O (whose hop to the metal is assumed), stays instead unless it's over 0.2 eV uphill in free energy, with that H adsorbed or gone as H₂ at 0.1 Pa, and always where we lack the H's energy. The layer is then taken to be complete, unless heat removes one of its molecules, or takes one over the top of a scission on a metal (other than a β hydrogen's), within a second, which may only thin it, and the precursor then has no rate. Nor has it where a form that wouldn't last crosses such a top, or loses one of two fragments other than H, sooner than it returns to the gas. Otherwise, where no form stays the surface is taken to be clean, though a few molecules may still break there, and where only another form does, whose layer wasn't calculated, the precursor has no rate. A layer is full by our own cut-off on what a further molecule gains, and a missing molecule's site is as it was before the inhibitor came. Further bonds, cross-links and reactions of a molecule's leftover ligands are left out, and only a few sorts of loss were searched. A form that has given off a by-product is assumed not to return, though on a hydroxylated oxide it might, by taking a neighbouring OH's proton.", "the_inhibitor's_fate": {"Ru(0001)": {"note": "These leave out its decomposition, which has no calculated rate.", "r²SCAN+rVV10": ["stays unless it decomposes", "stays but may not fill its layer", "stays but may not fill its layer"], "rev-vdW-DF2": ["stays but may not fill its layer", "stays but may not fill its layer", "stays but may not fill its layer"], "optB88-vdW": ["stays unless it decomposes", "stays but may not fill its layer", "stays but may not fill its layer"]}, "SiO₂": {"r²SCAN+rVV10": ["reacts too slowly to stay", "stays but may not fill its layer", "stays but may not fill its layer"], "rev-vdW-DF2": ["reacts too slowly to stay", "reacts too slowly to stay", "reacts too slowly to stay"], "optB88-vdW": ["reacts too slowly to stay", "stays", "stays"], "HSE06-D3(BJ)": ["reacts too slowly to stay", "stays", "stays but may not fill its layer"], "ωB97M-V": ["reacts too slowly to stay", "stays", "stays"]}}, "log10_of_the_precursor's_uptake_on_Ru(0001)_over_that_on_SiO₂": {"without the inhibitor": {"r²SCAN+rVV10": ["11.3 to 23.4", "10.0 to 22.0", "9.1 to 21.1"], "rev-vdW-DF2": ["12.2 to 24.7", "10.7 to 23.1", "9.6 to 21.9"], "optB88-vdW": ["10.1 to 22.2", "9.0 to 21.1", "8.2 to 20.3"], "spread": [2.5, 2.0, 1.6]}}, "at_250_C": {"without the inhibitor": "By r²SCAN+rVV10, on Ru(0001) the precursor binds by 4.8 eV and stays, and is assumed to be taken up at every collision, which is an upper limit, as any barrier on its way in is left out. On SiO₂ the precursor is taken up by reacting (O–H* + RuO₄ → O–RuO₃(OH)*), at under 10^-10 s⁻¹, or at about 10^-6 s⁻¹ if that product, which can fall back, is used up at once. Its calculated uptake is at least tenfold faster on Ru(0001) by all 3 methods."}}}